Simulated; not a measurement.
{"formula": "Ti5VMn4", "space_group": "P4/mmm", "property": "plasma frequency and Fermi velocity", "method": {"name": "r²SCAN", "program": "The DFT code and BoltzTraP2 26.3.1", "known_error": "In our tests on 28 metals, its plasma frequencies missed the measured ones by 13% in the median and were mostly too high, most of all in the magnets Fe and FeSn, at 1.7 and 2.6 times the measured."}, "notes": ["BoltzTraP2 interpolated the bands from 891 irreducible k-points. The sums over the Fermi surface are at 300 K, without spin–orbit coupling. The plasma frequency is Drude's, unscreened. All electrons are taken to have one mean free path λ, which isn't calculated. Correlations that make electrons heavier are left out.", "These are the figures of the magnetic order that is given, and can change much with that order.", "The remaining notes are on the crystal's structure and ground state.", "r²SCAN can give a metal moments that are too large, or that the real one lacks, and can choose the wrong order."], "values": {"plasma_frequency_eV": 3.94, "rms_fermi_velocity_1e5_m_per_s": 2.93, "resistivity_times_mean_free_path_1e-16_ohm_m2": 9.82, "lowest_plasma_frequency_eV": 2.33, "highest_plasma_frequency_eV": 4.53, "resistivity_times_mean_free_path_along_best_axis_1e-16_ohm_m2": 7.43, "resistivity_times_mean_free_path_along_worst_axis_1e-16_ohm_m2": 27.7, "spin_polarisation_of_current_percent": -39}, "structure": {"cell": {"a": 3.112, "c": 15.252}, "sites": [["Ti", "1a", 0, 0, 0], ["Ti", "2g", 0, 0, 0.1951], ["Ti", "2g", 0, 0, 0.3948], ["V", "1d", 0.5, 0.5, 0.5], ["Mn", "2h", 0.5, 0.5, 0.0988], ["Mn", "2h", 0.5, 0.5, 0.2944]], "relaxed_in": "r²SCAN", "starting_structure": "a calculated one from the Alexandria database"}, "ground_state": {"method": "r²SCAN", "program": "dft", "energy_above_hull_meV_per_atom": 48, "magnetic_order": "ferrimagnetic"}, "notes_on_the_results": {"notes": ["The plasma frequency is 4.53 eV in the ab plane and 2.33 along c, with a root mean square of 3.94.", "The resistivity times λ is 7.43 × 10⁻¹⁶ Ω m² in the ab plane and 27.7 along c, with a harmonic mean of 9.82.", "The mean plasma frequency is 2.18 eV for the majority spin and 3.28 eV for the minority spin, which add in squares. In these sums the two spins have 0.29 and 0.73 states per eV and atom, with root-mean-square velocities of 3.05 and 2.88 × 10⁵ m/s. With one relaxation time, the current's spin polarisation is 39%, in favour of the minority spin."]}, "run_times": {"this_property": ["r²SCAN single point with band energies, 8 runs (10 atoms, 576 k-points, spin-polarised): from 15 s (bands at 63 k-points) to 33 s (bands at 320 k-points) on 16 vCPUs (AMD EPYC), summing to 3.4 min.", "BoltzTraP2, band interpolation and Boltzmann transport, 4 runs (10 atoms, 26 bands): from 6 s (63 irreducible k-points) to 14 s (891 irreducible k-points) on 4 vCPUs (Intel Xeon), summing to 34 s.", "Together these used 56 vCPU-minutes."]}}